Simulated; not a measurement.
{"formula": "LaPt5", "space_group": "P6/mmm", "property": "vacancy", "of": {"defect": "La vacancy", "charge": 0}, "method": {"name": "r²SCAN supercell, relaxed in a fixed cell", "program": "dft", "known_error": "In 25 pure metals the vacancy's energy was 0.3 eV from the measured one on average and up to 1.1 eV off; no alloy or metallic compound was checked, and of magnetic compounds only two oxides, whose O vacancies were 0.3 and 0.9 eV too high."}, "notes": ["It is in a supercell of 54 atoms that repeats every 9.4 Å.", "In the compound the chemical potential of La is at most its element's, and wherever it is lower, the vacancy costs less by as much.", "The values leave out spin–orbit coupling."], "caution": "Some of these results are doubtful; see the notes after them.", "structure": {"cell": {"a": 5.424, "c": 4.398}, "sites": [["La", "1a", 0, 0, 0], ["Pt", "2c", "1/3", "2/3", 0], ["Pt", "3g", 0.5, 0, 0.5]], "relaxed_in": "r²SCAN", "starting_structure": "a measured one from the Crystallography Open Database"}, "values": {"formation_energy_with_its_atom_put_in_its_element_eV": 6.33, "the_same_with_no_atom_moved_eV": 6.54, "element_as": "double hcp La (space group P6_3/mmc)", "change_of_net_moment_muB": 0.0}, "ground_state": {"method": "r²SCAN", "program": "dft", "energy_above_hull_meV_per_atom": 0, "magnetic_order": "none"}, "notes_on_the_results": {"notes": ["The energy with no atom moved is rough, since it adds the gain by relaxing as found on the relaxation's coarser k-points.", "Relaxing moves the nearest atoms: 18 Pt by between 0.11 Å inwards and 0.01 Å outwards.", "The final run's finer k-points raised the vacancy's energy by 0.21 eV, which is included. A learned potential (PET-OMat) gave DFT its first guess, and found no other low minimum by pushing the atoms around this vacancy."]}, "run_times": {"this_property": ["The learned potential PET-OMat, relaxations of a supercell with a vacancy (53 atoms, 1 defect position): 40 s on 16 vCPUs (AMD EPYC).", "r²SCAN relaxation in a fixed cell, 2 runs (18 k-points, 4 steps): 21 s (53 atoms) and 22 s (54 atoms) on 16 vCPUs (AMD EPYC).", "r²SCAN single point, 3 runs (53 atoms): from 26 s (18 k-points, spin-polarised) to 51 s (180 k-points) on 16 vCPUs (AMD EPYC), summing to 1.8 min.", "r²SCAN single point (53 atoms, 18 k-points): 42 s on 4 vCPUs (AMD EPYC).", "r²SCAN single point, 2 runs (6 atoms): 3 s (162 k-points) and 17 s (1,620 k-points) on 4 vCPUs (Intel Xeon 6975P-C).", "Together these used 56 vCPU-minutes.", "Its runs, timed or not, include those on the perfect crystal, but not any shared ones behind its element's energy."]}}